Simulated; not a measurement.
{"formula": "Ba4AgGe3", "space_group": "Pmm2", "property": "relaxed structure and formation energy", "method": {"name": "r²SCAN", "program": "dft", "known_error": "On alloys and other crystals with few anions or none in our tests, it missed measured formation enthalpies by 0.05 eV per atom and volumes by 1.5% on average. Its competing phases and elements may have used any of our builds. Put on one zero, their energies agreed within 0.13 meV per atom in nine of ten, but about one magnetic run in fifty ended in another state."}, "notes": ["A learned potential took the relaxation's first steps, and DFT finished it. No distortion of lower symmetry was looked for, except any that an order of spins or orbitals brings, so the crystal may be unstable against one.", "The hull is built from a list of measured and predicted phases of these elements, in the same method. Most of those were relaxed by a learned potential and then loosely by DFT, which in a few left the potential's cell as it was.", "In our tests the cohesive energies of 22 transition metals missed by 0.4 eV per atom on average, and a compound carries its elements' errors in proportion.", "The states at the Fermi level are averaged over about 0.1 eV.", "A label such as Ba1 counts that element's sites, in the structure's order.", "The formation energy is relative to bcc Ba, fcc Ag and diamond Ge.", "Our list of phases has no other structure of this formula, so none was compared."], "caution": "Some of these results are doubtful; see the notes after them.", "values": {"formation_energy_eV_per_atom": -0.558, "energy_above_hull_meV_per_atom": 66, "cohesive_energy_eV_per_atom": 3.39, "band_gap_eV": 0.0, "states_at_fermi_level_per_eV_per_atom": 0.36, "unenhanced_sommerfeld_coefficient_mJ_per_K2_per_mol_of_atoms": 0.85, "density_g_per_cm3": 5.28, "volume_Å3_per_atom": 34.37, "magnetic_order": "ferromagnetic", "kind_of_order_is_decided_in_this_method": false, "net_moment_μB_per_formula_unit": 0.78, "dimensions_of_bonding": 3, "is_polar": true, "nearest_neighbours_Å": {"Ag–Ge": 2.66, "Ge–Ge": 2.74, "Ba–Ag": 3.42, "Ba–Ge": 3.43}, "neighbours": {"Ba1": "6 Ge (2 at 3.43 and 4 at 3.48 Å), 1 Ag at 3.86 Å and 6 Ba (2 at 3.97 and 4 at 4.41 Å)", "Ba2": "2 Ag at 3.42 Å, 5 Ge (4 at 3.52 and 1 at 3.54 Å) and 6 Ba (2 at 4.08 and 4 at 4.29 Å)", "Ba3": "7 Ge (2 at 3.47, 4 at 3.49 and 1 at 3.62 Å) and 6 Ba (2 at 3.97 and 4 at 4.29 Å)", "Ba4": "3 Ge (2 at 3.46 and 1 at 3.66 Å), 4 Ag at 3.53 Å and 6 Ba (2 at 4.08 and 4 at 4.41 Å)", "Ag": "2 Ge at 2.66 Å (118° apart) and 7 Ba (2 at 3.42, 4 at 3.53 and 1 at 3.86 Å)", "Ge1 and Ge3": "2 Ge at 2.74 Å (112° apart) and 7 Ba at 3.43 to 3.66 Å", "Ge2": "2 Ag at 2.66 Å (118° apart) and 7 Ba (2 at 3.46, 4 at 3.52 and 1 at 3.62 Å)"}, "lowest_mixture_of_other_formulas": [{"formula": "BaGe", "space_group": "Cmcm", "share_of_atoms": 0.625, "formation_energy_eV_per_atom": -0.719, "structure_is_from": "the Materials Project"}, {"formula": "BaAg2", "space_group": "P6/mmm", "share_of_atoms": 0.188, "formation_energy_eV_per_atom": -0.291, "structure_is_from": "the Materials Project"}, {"formula": "Ba2Ge", "space_group": "Pnma", "share_of_atoms": 0.188, "formation_energy_eV_per_atom": -0.64, "structure_is_from": "the Materials Project"}], "energy_above_that_mixture_meV_per_atom": 66}, "structure": {"cell": {"a": 4.553, "b": 4.99, "c": 12.104}, "sites": [["Ba", "1a", 0, 0, 0], ["Ba", "1b", 0, 0.5, 0.487], ["Ba", "1c", 0.5, 0, 0.2685], ["Ba", "1d", 0.5, 0.5, 0.7663], ["Ag", "1a", 0, 0, 0.6807], ["Ge", "1b", 0, 0.5, 0.1947], ["Ge", "1c", 0.5, 0, 0.5678], ["Ge", "1d", 0.5, 0.5, 0.0687]], "relaxed_in": "r²SCAN", "before_relaxation": {"source": "a calculated one from the Alexandria database", "space_group": "Pmm2", "cell": {"a": 4.57, "b": 5.042, "c": 12.11}, "sites": [["Ba", "1a", 0, 0, 0], ["Ba", "1b", 0, 0.5, 0.4898], ["Ba", "1c", 0.5, 0, 0.2718], ["Ba", "1d", 0.5, 0.5, 0.7689], ["Ag", "1a", 0, 0, 0.6868], ["Ge", "1b", 0, 0.5, 0.1974], ["Ge", "1c", 0.5, 0, 0.5703], ["Ge", "1d", 0.5, 0.5, 0.0689]]}}, "notes_on_the_results": {"notes": ["The BaAg₂ in the mixture lies 7 meV per atom below a measured form, which is in space group Imma (COD 2009180).", "The magnetic order is undecided, since no order with opposed spins was tried. DFT often gives a metal weak moments that the real one lacks, so this one's may not be real."]}, "run_times": {"relaxation_and_ground_state": ["The learned potential PET-MAD, first guess at the structure, which DFT may not use (8 atoms): 19 s on 4 vCPUs (Intel Xeon).", "r²SCAN single point, 5 runs (8 atoms): from 17 s (120 k-points, light settings) to 34 s (336 k-points) on 4 vCPUs (AMD EPYC), summing to 2.1 min.", "r²SCAN single point (8 atoms, 336 k-points, spin-polarised): 31 s on 16 vCPUs (AMD EPYC).", "r²SCAN relaxation, 3 runs (8 atoms): from 11 s (128 k-points, 4 steps) to 25 s (128 k-points, spin-polarised, 4 steps) on 16 vCPUs (AMD EPYC), summing to 56 s.", "r²SCAN single point with band energies (8 atoms, 336 k-points, bands at 177 k-points, spin-polarised): 35 s on 16 vCPUs (AMD EPYC).", "Together these used 42 vCPU-minutes."]}}